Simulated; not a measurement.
{"formula": "Ba3Lu4O9", "space_group": "R32", "property": "point defect", "of": {"defect": "F on O's site", "site": ["O", "18f", 0.0121, 0.4611, 0.4436]}, "method": {"name": "HSE06 supercell at one k-point, with the atoms held where r²SCAN left them after a search in PBEsol, and corrected for its size", "program": "VASP 6.6.1, with our DFT code for the band gap and the permittivities, and pydefect 0.10.1 for the correction", "known_error": "Twenty donors' levels were 0.13 eV from measured ones on average, but the eight deeper than 0.1 eV were 0.3 off and the worst 1.2."}, "notes": ["Charges from +1 to −1 were calculated, in a supercell of 64 atoms whose images lie 10.8 Å apart. There, at one mean-value k-point, away from Γ, VASP relaxed nine defect structures with PBEsol, and then, with r²SCAN, the best at each charge that the defect held. A relaxation stops, often at its first step in the second functional, once it is predicted to gain under 4 meV more in the first or 8 meV in the second, and that gain is counted. One that runs out of steps may have up to 50 meV left. The size correction (after Kumagai and Oba) uses a static permittivity of 21 to 58 by axis. Of two sites it is on the one that is lowest at a charge of +1, by 0.11 eV in PBEsol. Its other charges were started only there, and on another site its levels may differ.", "Only the nearest neighbours are listed, so longer bonds may be left out.", "The remaining notes are on the crystal's structure and ground state.", "The gap in r²SCAN is typically 20 to 30% too narrow, by our tests."], "caution": "Some of these results are doubtful; see the notes after them.", "values": {"host_band_gap_eV": 4.7, "stable_charges": [1, 0], "transition_levels": [{"charges": "+1/0", "above_valence_band_eV": 4.22, "below_conduction_band_eV": 0.48}]}, "structure": {"cell": {"a": 5.999, "c": 24.889}, "sites": [["Ba", "3a", 0, 0, 0], ["Ba", "6c", 0, 0, 0.4183], ["Lu", "6c", 0, 0, 0.157], ["Lu", "6c", 0, 0, 0.2819], ["O", "9d", 0.5498, 0, 0], ["O", "18f", 0.0121, 0.4611, 0.4436]], "relaxed_in": "r²SCAN", "starting_structure": "a calculated one from the Open Quantum Materials Database"}, "ground_state": {"method": "r²SCAN", "program": "our DFT code", "energy_above_hull_meV_per_atom": 8, "magnetic_order": "none"}, "notes_on_the_results": {"notes": ["The perfect crystal gains by a distortion that a defect or a carrier set off in another calculation, so it is probably unstable at 0 K, and these numbers are for the undistorted form.", "VASP then ran HSE06 on two of the defect's structures and on the perfect cell, with the atoms held. Those are the states that were stable in r²SCAN or might become so, and the hybrid hasn't tested any other charge. The valence-band top is the perfect cell's highest level, moved by r²SCAN's step from its k-point to the true top, and the gap of 4.7 eV is HSE06's by our DFT code.", "As the Fermi level rises through the gap, the defect's charge goes from +1 to 0. (+1/0) lies 4.22 eV above the valence-band top and 0.48 eV below the conduction-band bottom. No negative state was found to be stable in the gap.", "Counting from the valence-band top, the study from r²SCAN's energies, in the same gap, has (+1/0) not settled.", "At a charge of +1, it has 3 Lu at 2.25 to 2.89 Å and 2 Ba at 2.86 to 2.93 Å, where O had 3 Lu at 2.16 to 2.36 Å and 1 Ba at 2.80 Å, and lies 0.4 Å off the site. At a charge of 0, with one unpaired electron and 53% of the atoms' spin on two Ba, it has 2 Lu at 2.25 to 2.37 Å and 2 Ba at 2.87 Å, where O had 3 Lu at 2.16 to 2.36 Å and 1 Ba at 2.80 Å (of which 1 Lu is now 2.97 Å away), and lies 0.5 Å off the site.", "At a charge of 0 the structure wasn't relaxed in the hybrid, and may spread the electron too far in so polar a crystal, so its level may be deeper.", "At a charge of −1 the extra electrons spread widely from each of the search's usual starting structures that settled in PBEsol, whose conduction band lies too low. So four distorted starting structures were relaxed again at a k-point where that band lies 0.05 eV higher. None gave a settled structure with those electrons localised in the gap. A DX centre isn't ruled out.", "HSE06 often makes so wide a gap too narrow, by a few tenths of an eV or, in the widest, by over 2 eV, so levels may lie further from one edge or both than is given, and one just inside the true gap may be missed.", "The remaining notes are on the crystal's structure and ground state.", "The crystal lies 8 meV per atom above another structure of this formula, one from the Materials Project in space group R3."]}, "run_times": {"this_property": ["Our DFT code, r²SCAN single point (16 atoms, 49 k-points): 8 s on 4 vCPUs (AMD EPYC).", "Our DFT code, HSE06 single point with band energies (16 atoms, 25 k-points, bands at 4 k-points): 2.3 min on 16 vCPUs (Intel Xeon).", "Our DFT code, r²SCAN single point with band energies (16 atoms, 108 k-points, bands at 4 k-points): 12 s on 4 vCPUs (AMD EPYC).", "Our DFT code, r²SCAN DFPT Γ-point phonons, permittivity and Born charges with their ground state (16 atoms, 49 k-points, further k-points of its own for the field's response): 56 s on 16 vCPUs (AMD EPYC).", "pydefect, finite-size charge corrections, 12 runs: 2 to 3 s each on 4 vCPUs, summing to 31 s.", "Its runs, timed or not, include those on the perfect crystal, and the semilocal search for the defect's structures."]}}